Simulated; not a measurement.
{"formula": "Na3Y2UTe6", "space_group": "C2/m", "property": "effective masses", "method": {"name": "r²SCAN+rVV10 without spin–orbit coupling or phonons, as the bare bands' conductivity masses, averaged over each edge's carriers at 300 K", "program": "The DFT code and BoltzTraP2 26.3.1", "known_error": "We have no test on magnets or on bands as narrow as its holes', whose masses depend strongly on the functional, and whose real carriers often hop as small polarons."}, "notes": ["A carrier's mass is the harmonic mean over directions.", "The distance to the next band is the least at one k-point, among the states within 0.1 eV of the edge.", "The masses are averaged over magnetic domains.", "The moments are held in their order, which a real crystal may have lost at 300 K. Another order, even of nearly the same energy, can halve or double a heavy mass.", "Values are capped at 50 mₑ. A heavier mass is only rough, and the interpolation's noise can make it far too light.", "In reality an actinide's 5f bands are much changed by spin–orbit coupling and by correlation, which are left out, so the figures for any edge that is made of them are only a rough guide.", "The remaining notes are on the crystal's structure and ground state.", "A partly filled 5f shell has several states in r²SCAN, and a calculation can end in one that is up to 0.1 eV per atom above the lowest, with another gap and another ranking of the magnetic orders.", "The ground state's moments on uranium are the spins alone, without the orbital moments that spin–orbit coupling brings. The real moments on uranium, and their order, may be quite different, or they may vanish.", "With spin–orbit coupling a gap in r²SCAN+rVV10 is usually too narrow, so it needn't be nearer the real one than the gap without.", "r²SCAN+rVV10 can choose the wrong magnetic order, or give one to a crystal that really has none."], "caution": "Some of these results are doubtful; see the notes after them.", "structure": {"cell": {"a": 7.693, "b": 13.327, "c": 7.862, "beta": 109.05}, "sites": [["Na", "2a", 0, 0, 0], ["Na", "4g", 0, 0.3353, 0], ["Y", "4h", 0, 0.167, 0.5], ["U", "2d", 0, 0.5, 0.5], ["Te", "4i", 0.2387, 0, 0.7381], ["Te", "8j", 0.2498, 0.3298, 0.7383]], "relaxed_in": "r²SCAN+rVV10", "starting_structure": "a calculated one from the Alexandria database"}, "values": {"electron_mass_mₑ": 0.49, "electron_masses_by_direction_mₑ": {"along b": 0.43, "at 7° from a": 0.45, "at 7° from the normal to the ab plane": 0.63}, "electron_density_of_states_mass_mₑ": 1.0, "effective_density_of_conduction_states_at_300_K_per_cm3": 2.6e+19, "distance_to_the_next_conduction_band_of_its_spin_eV": 0.0, "hole_mass_mₑ": 40, "hole_masses_by_direction_mₑ": {"along b": 25, "at 3° from a": 37, "at 3° from the normal to the ab plane": "over 50"}, "hole_density_of_states_mass_mₑ": 16, "effective_density_of_valence_states_at_300_K_per_cm3": 1.6e+21, "distance_to_the_next_valence_band_of_its_spin_eV": 0.0}, "ground_state": {"method": "r²SCAN+rVV10", "program": "dft", "energy_above_hull_meV_per_atom": 2, "magnetic_order": "antiferromagnetic"}, "notes_on_the_results": {"notes": ["Holes: 25.1 mₑ along b, 37.0 at 3° from a and 110 at 3° from the normal to the ab plane, with a harmonic mean of 39.6. Their density-of-states mass, with all bands and valleys, is 16.3 mₑ. At the edge's own wavevector, the next band of its spin lies 0.02 eV lower. Among the states within 0.1 eV of the edge, that vertical distance falls to zero.", "The gap of these bands, 0.44 eV, is well under HSE06's, 1.35, so their edges may be other states than the real ones, or have other shapes.", "The magnetic cell is twice as large as the crystal's primitive cell. That folds the bands, so the next band can be the same one, brought from another wavevector.", "A check of the slopes at some points suggests that the interpolation makes the holes about 9% too heavy.", "The remaining notes are on the crystal's structure and ground state.", "The ground state's band edges weren't searched for again with spin–orbit coupling, so its gap with that may be too wide.", "In r²SCAN+rVV10, a gap as narrow as this crystal's is often half the real one, or less."]}, "run_times": {"this_property": ["r²SCAN+rVV10 single point with band energies, 6 runs (24 atoms, 64 k-points, spin-polarised): from 1.8 min (bands at 38 k-points) to 7.0 min (bands at 320 k-points) on 16 vCPUs, summing to 27 min.", "BoltzTraP2, band interpolation and Boltzmann transport (24 atoms, 12 bands, 768 irreducible k-points): 26 s on 4 vCPUs (Intel Xeon).", "Together these used 7.2 vCPU-hours."]}}